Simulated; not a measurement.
{"formula": "Cs2Sr3I8", "space_group": "C2/m", "property": "relaxed structure and formation energy", "method": {"name": "r²SCAN+rVV10", "program": "our DFT code"}, "notes": ["A learned potential took the relaxation's first steps, and DFT finished it. No distortion of lower symmetry was looked for, except any that an order of spins or orbitals brings, so the crystal may be unstable against one.", "The values with spin–orbit coupling rest on a further run, with no atom moved. All the others leave it out. In our tests on six compounds, our DFT code and VASP differed by 0.01 eV per atom on average in the coupling's effect on the formation energy.", "The hull is built from a list of measured and predicted phases of these elements, in the same method. Most of those were relaxed by a learned potential and then loosely by DFT, which in a few left the potential's cell as it was.", "A label such as Sr1 counts that element's sites, in the structure's order.", "The formation energy is relative to bcc Cs, fcc Sr (ferromagnetic in r²SCAN+rVV10, unlike the real metal; the moments lower that metal by about 8 meV per Sr atom) and solid I₂.", "Our list of phases has no other structure of this formula, so none was compared.", "The gap of a halide in r²SCAN+rVV10 is typically 25 to 35% too narrow, by our tests.", "With spin–orbit coupling a gap in r²SCAN+rVV10 is usually too narrow, so it needn't be nearer the real one than the gap without."], "structure": {"cell": {"a": 18.334, "b": 9.583, "c": 8.33, "beta": 107.9}, "sites": [["Cs", "4i", 0.2623, 0, 0.8312], ["Sr", "2a", 0, 0, 0], ["Sr", "4h", 0, 0.2588, 0.5], ["I", "4i", 0.1029, 0, 0.403], ["I", "4i", 0.3827, 0, 0.5383], ["I", "8j", 0.1038, 0.2364, 0.8959]], "relaxed_in": "r²SCAN+rVV10", "before_relaxation": {"source": "a calculated one from the Alexandria database", "space_group": "C2/m", "cell": {"a": 18.704, "b": 9.853, "c": 8.493, "beta": 108.32}, "sites": [["Cs", "4i", 0.2667, 0, 0.8341], ["Sr", "2a", 0, 0, 0], ["Sr", "4h", 0, 0.2576, 0.5], ["I", "4i", 0.1001, 0, 0.4029], ["I", "4i", 0.3878, 0, 0.5418], ["I", "8j", 0.1043, 0.2285, 0.8925]]}}, "values": {"formation_energy_eV_per_atom": -1.872, "energy_above_hull_meV_per_atom": 54, "cohesive_energy_eV_per_atom": 3.33, "band_gap_eV": 4.52, "gap_is_direct": false, "least_direct_gap_eV": 4.58, "density_g_per_cm3": 3.68, "volume_Å3_per_atom": 53.56, "magnetic_order": "none", "formation_energy_with_spin_orbit_eV_per_atom": -1.855, "band_gap_with_spin_orbit_eV": 4.3, "least_direct_gap_with_spin_orbit_eV": 4.3, "dimensions_of_bonding": 3, "is_polar": false, "nearest_neighbours_Å": {"Sr–I": 3.24, "Cs–I": 3.76}, "neighbours": {"Cs": "6 I (3 at 3.76 and 3 at 3.85 Å) [CsI₆ trigonal prism]", "Sr1": "6 I (4 at 3.24 and 2 at 3.31 Å) [SrI₆ octahedron, angles 86 to 94°]", "Sr2": "6 I (2 at 3.24, 2 at 3.27 and 2 at 3.36 Å) [SrI₆ octahedron, angles 85 to 98°]", "I1": "3 Sr (1 at 3.31 and 2 at 3.36 Å) and 1 Cs at 3.85 Å", "I2": "2 Sr at 3.24 Å (91° apart) and 1 Cs at 3.76 Å", "I3": "2 Sr at 3.24 and 3.27 Å (96° apart) and 2 Cs at 3.76 and 3.85 Å"}, "lowest_mixture_of_other_formulas": [{"formula": "CsSr2I5", "space_group": "P2_1/c", "share_of_atoms": 0.923, "formation_energy_eV_per_atom": -1.937, "structure_is_from": "the Materials Project"}, {"formula": "CsI", "space_group": "Pm-3m", "share_of_atoms": 0.077, "formation_energy_eV_per_atom": -1.802, "structure_is_from": "the Materials Project"}], "energy_above_that_mixture_meV_per_atom": 54}, "notes_on_the_results": {"notes": ["Through its 6 I, each Sr shares edges with 4 Sr. That count leaves out Cs.", "The relaxed crystal is itself among the listed phases, one from Alexandria.", "No moments survive from a start with parallel spins.", "The band gap is indirect, from the zone-boundary point k = (0.5, 0.5, −0.5) to Γ. The least direct gap lies at Γ. Here k is in the reciprocal axes of the conventional cell."], "on_the_method": {"known_error": "On compounds with a large volume per atom in our tests, it missed measured formation enthalpies by 0.06 eV per atom and volumes by 1.7% on average. Its competing phases and elements may have used any of our builds. Put on one zero, their energies agreed within 0.13 meV per atom in nine of ten, but about one magnetic run in fifty ended in another state."}}, "run_times": {"relaxation_and_ground_state": ["The learned potential PET-MAD, first guess at the structure, which DFT may not use (13 atoms): 13 s on 4 vCPUs (Intel Xeon).", "Our DFT code, r²SCAN+rVV10 single point, 2 runs (13 atoms): 13 s (8 k-points) and 42 s (16 k-points, spin-polarised) on 4 vCPUs (Intel Xeon).", "Our DFT code, r²SCAN+rVV10 relaxation, 2 runs (13 atoms): 9 s (60 k-points, 2 steps) and 19 s (16 k-points, 6 steps) on 16 vCPUs.", "Our DFT code, r²SCAN+rVV10 single point with band energies, 2 runs (13 atoms, 16 k-points): 25 s (bands at 55 k-points) and 31 s (bands at 30 k-points) on 16 vCPUs (Intel Xeon).", "Our DFT code, r²SCAN+rVV10+SOC single point with band energies, 2 runs (13 atoms, 8 k-points): 12 s (bands at 10 k-points) and 15 s (with a search for the band edges over many further k-points) on 16 vCPUs (AMD EPYC).", "Together these used 34 vCPU-minutes."]}}